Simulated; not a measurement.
{"formula": "KSb2(PO4)(SO4)2", "space_group": "P-1", "property": "large polarons", "method": {"name": "r²SCAN, by Fröhlich's model and Feynman's solution of it, from the band masses, the Born charges and the vibrations at Γ", "program": "dft", "known_error": "In our tests on six simple semiconductors and halides, the electrons' coupling lay within 20% of the value that follows from measurements in five (listed by Devreese, arXiv:cond-mat/0004497) and was half of it in CuCl (whose measured phonon we took from memory), and holes, edges of d or f bands and compounds of Pb, Bi or Po weren't tested."}, "notes": ["Spin–orbit coupling is left out. Where an edge is made of the levels of Sb, other than s levels, it can change that carrier's mass severalfold, and the other values change with the mass.", "Masses are in electron masses, at the polar phonons' energy from each band edge, and α is the Fröhlich coupling. The model leaves out short-range forces, which can trap a carrier whatever its α.", "Here k is in the reciprocal vectors of the cell that is given.", "The remaining notes are on the crystal's structure and ground state.", "The gap in r²SCAN is typically 20 to 30% too narrow, by our tests."], "structure": {"cell": {"a": 5.175, "b": 7.951, "c": 12.629, "alpha": 82.52, "beta": 87.62, "gamma": 86.72}, "sites": [["K", "2i", 0.2266, 0.3402, 0.1492], ["Sb", "2i", 0.2799, 0.2332, 0.4622], ["Sb", "2i", 0.3121, 0.1968, 0.8324], ["P", "2i", 0.2336, 0.5347, 0.6429], ["S", "2i", 0.2027, 0.8882, 0.3399], ["S", "2i", 0.2395, 0.7791, 0.0188], ["O", "2i", -0.0018, 0.6904, 0.0577], ["O", "2i", 0.0137, 0.3478, 0.36], ["O", "2i", 0.0715, 0.1074, 0.6877], ["O", "2i", 0.2102, 0.4263, 0.7529], ["O", "2i", 0.2224, 0.8321, 0.4557], ["O", "2i", 0.243, 0.9445, 0.0569], ["O", "2i", 0.2493, 0.4357, 0.5476], ["O", "2i", 0.2708, 0.7799, 0.9042], ["O", "2i", 0.3135, 0.0559, 0.3112], ["O", "2i", 0.3543, 0.7611, 0.2803], ["O", "2i", 0.4643, 0.667, 0.072], ["O", "2i", 0.475, 0.6385, 0.6444]], "relaxed_in": "r²SCAN", "starting_structure": "a calculated one from the Materials Project"}, "values": {"electron_frohlich_coupling": 7.62, "electron_polaron_binding_meV": null, "electron_polaron_mass_m_e": null, "hole_frohlich_coupling": null, "hole_polaron_binding_meV": null, "hole_polaron_mass_m_e": null, "mean_longitudinal_polar_phonon_meV": 47}, "ground_state": {"method": "r²SCAN", "program": "dft", "energy_above_hull_meV_per_atom": 0, "magnetic_order": "none"}, "notes_on_the_results": {"notes": ["ε∞ is 3.02 and ε₀ is 14.3, and 1/ε∞ − 1/ε₀, as a mean over directions, is 0.256. The longitudinal polar modes that screen most lie between 21 and 147 meV. One mean stands for them only roughly.", "Electrons, at the zone-boundary point k = (0.5, 0, 0.5): the conductivity mass is 1.6, and α uses ⟨√m⟩² = 2.6. Summed over the polar modes, α is 7.62, and with a mean phonon of 46 meV the length √(ħ/2mω) is 5.7 Å. The polaron is bound by 417 meV, and its mass is 99. With the band's anisotropy, the coupling adds to the polaron's mass, to first order, as α = 11.80 would in a round band. By direction and band, the masses run from about 0.63 to 19 or more, so one mass stands for them only roughly. The polaron's binding and mass count as no value, since so strongly coupled a carrier may well trap itself and hop, which a large polaron's model doesn't describe.", "Holes, at the zone-boundary point k = (0.5, 0.5, 0.5): the conductivity mass is 5.7, and α uses ⟨√m⟩² = 5.5. Summed over the polar modes, α is 11.11, and with a mean phonon of 47 meV the length √(ħ/2mω) is 3.9 Å. The polaron is bound by 742 meV, and its mass is 1300. With the band's anisotropy, the coupling adds to the polaron's mass, to first order, as α = 12.60 would in a round band. By direction and band, the masses run from about 2.1 to 17 or more, so one mass stands for them only roughly. The polaron's binding and mass are unsure, since so strongly coupled a carrier may well trap itself and hop, which a large polaron's model doesn't describe. None of these numbers for the holes counts as a value, since in r²SCAN another valley at a point near k = (0, 0.5, 0), or a flat stretch of the band, lies within 0.05 eV of their edge, and the model leaves that out.", "Each band within 0.12 eV of an edge is calculated out to 0.4 Å⁻¹ from it, and interpolated smoothly between the calculated directions. The conductivity mass is from the carriers' mean squared speed in those bands, by Boltzmann's weights. Their kT is set to two fifths of the phonons' energy, so that a parabolic band's current would be carried at that energy.", "For the coupling and the range of masses, a band is taken as a parabola in each direction, which understates α and the polaron's mass where it flattens further out. Where it doesn't reach the phonons' energy, the parabola is fitted where it comes nearest to that, and is rough. In the coupling, a split-off band counts by its Boltzmann factor at 300 K, or is left out if it's over 0.04 eV away and flat in some direction. A polaron's mass is the conductivity mass times the factor that Feynman's whole solution gives for the ellipsoid that best fits its band."]}, "run_times": {"this_property": ["r²SCAN DFPT Γ-point phonons, permittivity and Born charges with their ground state (36 atoms, 24 k-points, further k-points of its own for the field's response): 3.5 min on 16 vCPUs (Intel Xeon).", "r²SCAN single point with band energies, 4 runs (36 atoms, 24 k-points): from 14 s (bands at 7 k-points) to 65 s (bands at 189 k-points) on 16 vCPUs (Intel Xeon), summing to 2.6 min.", "Together these used 98 vCPU-minutes."]}}